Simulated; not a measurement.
{"formula": "Zr4CoAl", "space_group": "I422", "property": "plasma frequency and Fermi velocity", "method": {"name": "r²SCAN", "program": "The DFT code and BoltzTraP2 26.3.1", "known_error": "In our tests on 28 metals, its plasma frequencies missed the measured ones by 13% in the median and were mostly too high, most of all in the magnets Fe and FeSn, at 1.7 and 2.6 times the measured."}, "notes": ["BoltzTraP2 interpolated the bands from 434 irreducible k-points. The sums over the Fermi surface are at 300 K, without spin–orbit coupling. The plasma frequency is Drude's, unscreened. All electrons are taken to have one mean free path λ, which isn't calculated. Correlations that make electrons heavier are left out.", "These are the figures of the magnetic order that is given, and can change much with that order.", "The remaining notes are on the crystal's structure and ground state.", "r²SCAN puts the magnetic metals Cr, Fe and Co too low in energy beside many of their compounds, so one that has been made can seem unstable, most of all where that element is among its competing phases.", "r²SCAN can give a metal moments that are too large, or that the real one lacks, and can choose the wrong order."], "structure": {"cell": {"a": 6.694, "c": 5.284}, "sites": [["Zr", "8j", 0.3403, 0.8403, 0.25], ["Co", "2a", 0, 0, 0], ["Al", "2b", 0, 0, 0.5]], "relaxed_in": "r²SCAN", "starting_structure": "a calculated one from the Alexandria database"}, "values": {"plasma_frequency_eV": 2.47, "rms_fermi_velocity_1e5_m_per_s": 2.3, "resistivity_times_mean_free_path_1e-16_ohm_m2": 20.6, "lowest_plasma_frequency_eV": 2.04, "highest_plasma_frequency_eV": 3.15, "resistivity_times_mean_free_path_along_best_axis_1e-16_ohm_m2": 13.3, "resistivity_times_mean_free_path_along_worst_axis_1e-16_ohm_m2": 28.5, "spin_polarisation_of_current_percent": 40}, "ground_state": {"method": "r²SCAN", "program": "dft", "energy_above_hull_meV_per_atom": 118, "magnetic_order": "ferromagnetic"}, "notes_on_the_results": {"notes": ["The plasma frequency is 2.04 eV in the ab plane and 3.15 along c, with a root mean square of 2.47.", "The resistivity times λ is 28.5 × 10⁻¹⁶ Ω m² in the ab plane and 13.3 along c, with a harmonic mean of 20.6.", "The mean plasma frequency is 2.07 eV for the majority spin and 1.35 eV for the minority spin, which add in squares. In these sums the two spins have 0.42 and 0.45 states per eV and atom, with root-mean-square velocities of 2.78 and 1.74 × 10⁵ m/s. With one relaxation time, the current's spin polarisation is 40%, in favour of the majority spin."]}, "run_times": {"this_property": ["r²SCAN single point with band energies, 5 runs (6 atoms, 12×12×12 k-mesh, spin-polarised): from 25 s (bands at 196 k-points) to 49 s (bands at 320 k-points) on 16 vCPUs (Intel Xeon), summing to 3.3 min.", "BoltzTraP2, band interpolation and Boltzmann transport, 3 runs (6 atoms): from 6 s (14 bands, 75 irreducible k-points) to 8 s (14 bands, 434 irreducible k-points) on 4 vCPUs (Intel Xeon), summing to 21 s.", "Together these used 54 vCPU-minutes."]}}